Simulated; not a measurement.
{"formula": "HfPtSn", "space_group": "F-43m", "property": "relaxed structure and ground state", "method": {"name": "r²SCAN", "program": "dft", "spin_orbit_shift_from": {"band gap": "r²SCAN+SOC", "formation energy": "r²SCAN+SOC"}, "in_general": "The crystal is relaxed with density functional theory in a plane-wave PAW code, using r²SCAN, a meta-GGA functional, with spin. DFT starts from a learned potential's guess (PET-MAD or PET-OMat) where that lies near the starting structure, and from the starting structure too where the guess goes far. A few collinear magnetic orders are tried wherever a moment survives, and the relaxation keeps the starting symmetry unless such an order lowers it. All this is at 0 K, for perfectly ordered crystals, without zero-point energy, spin–orbit coupling, a Hubbard U or long-range dispersion forces.", "caveats": ["In tests, the formation energies of hafnium's oxides and nitrides differed by up to 0.07 eV per atom between programs that used the same functional."]}, "structure": {"cell": {"a": 6.344}, "sites": [["Hf", "4a", 0, 0, 0], ["Pt", "4c", 0.25, 0.25, 0.25], ["Sn", "4b", 0.5, 0.5, 0.5]], "relaxed_in": "r²SCAN", "starting_structure": "a calculated one from the Open Quantum Materials Database", "before_relaxation": {"space_group": "F-43m", "cell": {"a": 6.37}, "sites": [["Hf", "4a", 0, 0, 0], ["Pt", "4c", 0.25, 0.25, 0.25], ["Sn", "4b", 0.5, 0.5, 0.5]]}}, "values": {"volume_Å3_per_atom": 21.28, "density_g_per_cm3": 12.81, "formation_energy_eV_per_atom": -1.085, "cohesive_energy_eV_per_atom": 6.19, "band_gap_eV": 1.05, "least_direct_gap_eV": 2.18, "formation_energy_with_spin_orbit_eV_per_atom": -1.087, "band_gap_with_spin_orbit_eV": 0.94, "magnetic_order": "none"}, "notes_on_the_results": {"notes": ["Relaxed HfPtSn: space group F-43m, 3 atoms in the primitive cell, 21.28 Å³ per atom, 12.81 g/cm³", "Neighbours: Hf has 4 Pt at 2.75 Å and 6 Sn at 3.17 Å. Pt has 4 Hf at 2.75 Å and 4 Sn at 2.75 Å. Sn has 4 Pt at 2.75 Å and 6 Hf at 3.17 Å.", "Formation energy: −1.085 eV per atom, from hcp Hf (space group P6_3/mmc), fcc Pt (space group Fm-3m) and grey Sn (space group Fd-3m).", "Magnetism: no moments survive from a start with parallel spins.", "Band gap (r²SCAN): 1.05 eV, indirect, from Γ to X. The least direct gap is 2.18 eV, at X.", "Band gap in r²SCAN, with spin–orbit coupling: 0.94 eV, against 1.05 eV without it. With it the least direct gap is 2.22 eV.", "In r²SCAN the coupling lowers the formation energy by 0.002 eV per atom, to −1.087."]}, "run_times": {"this_calculation": ["The learned potential PET-MAD, first guess at the structure, which DFT may not use (3 atoms): 14 s on 4 vCPUs (AMD EPYC).", "r²SCAN single point, 3 runs (3 atoms): from 4 s (5×5×5 k-mesh) to 5 s (9×9×9 k-mesh) on 4 vCPUs (AMD EPYC), summing to 14 s.", "r²SCAN relaxation (3 atoms, 5×5×5 k-mesh, 3 steps): 5 s on 4 vCPUs (AMD EPYC).", "r²SCAN single point with band energies, 3 runs (3 atoms, 5×5×5 k-mesh): from 4 s (bands at 12 k-points) to 5 s (bands at 48 k-points) on 4 vCPUs (AMD EPYC), summing to 13 s.", "r²SCAN+SOC single point with band energies, 2 runs (3 atoms, 5×5×5 k-mesh): 5 s (with a search for the band edges over many further k-points) and 6 s (bands at 9 k-points) on 4 vCPUs (AMD EPYC).", "Together these used 3.8 vCPU-minutes."]}}